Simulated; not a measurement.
{"formula": "Sr5Mn5O13", "space_group": "P4/m", "property": "magnetocrystalline anisotropy and orbital moments", "method": {"name": "r²SCAN with spin–orbit coupling, in the projected form, by second variation, without the spins' canting", "program": "dft", "known_error": "Our tests hardly cover such a crystal, and so don't give its error. r²SCAN has no unique form for spins that can tilt. On 60 random magnets with small cells, in the DFT code but with older PAW data and coarser k-meshes, the spin–orbit part in its multicollinear form, which we trust less, differed from the projected form's by a median of 21%, and had the other sign for 6."}, "notes": ["These values belong to the calculated collinear order, which may well not be the real one, and another order would have others.", "The anisotropy is for 0 K, and includes the dipolar energy. We haven't tested the orbital moments against measurements.", "The remaining notes are on the crystal's structure and ground state.", "In our tests on oxides, the gap in r²SCAN with a U missed measured ones by 0.5 eV on average, and was about as often too wide as too narrow.", "r²SCAN+U can choose the wrong magnetic order, or give one to a crystal that really has none."], "caution": "Some of these results are doubtful; see the notes after them.", "values": {"anisotropy_constant_MJ_per_m3": -0.69, "anisotropy_energy_meV_per_magnetic_atom": -0.25, "easy_plane_at_right_angles_to": "c", "direction_is_clear_of_the_known_error": null, "orbital_moments_μB": {"spins along c": {"Mn1": -0.014, "Mn2": -0.004, "O3": 0.003, "O4": 0.003}, "spins along [1 −0.55 0]": {"Mn1": -0.015, "Mn2": -0.01, "O3": 0.001, "O4": 0.0}}}, "structure": {"cell": {"a": 8.622, "c": 3.812}, "sites": [["Sr", "1a", 0, 0, 0], ["Sr", "4j", 0.2177, 0.3846, 0], ["Mn", "1d", 0.5, 0.5, 0.5], ["Mn", "4k", 0.0985, 0.6942, 0.5], ["O", "1c", 0.5, 0.5, 0], ["O", "4j", 0.0877, 0.6677, 0], ["O", "4k", 0.0981, 0.2136, 0.5], ["O", "4k", 0.2901, 0.5728, 0.5]], "relaxed_in": "r²SCAN+U (U = 1.7 eV on Mn)", "starting_structure": "a measured one from the Crystallography Open Database"}, "ground_state": {"method": "r²SCAN+U", "program": "dft", "energy_above_hull_meV_per_atom": 4, "magnetic_order": "antiferromagnetic"}, "notes_on_the_results": {"notes": ["In the calculated order, spins are opposed in all of the Mn2–Mn2 pairs at 3.76 Å and in all of the Mn1–Mn1 pairs at 3.81 Å. An element's sites are numbered as they come in the structure. The real crystal's pattern can be another.", "These values may be far off, even in sign, since it is an insulator whose Mn has 4 of one spin's d orbitals, and none of the other's, over 80% full.", "Spin–orbit coupling is added to the collinear state by second variation. In r²SCAN the spin moments within atomic spheres are Mn1 ±2.45; Mn2 ±3.09; O3 ±0.08; O4 ±0.06 and 0.00 μB. This calculation leaves out the U, so its moments and gap differ from the ground state's. Without spin–orbit coupling, and on a rough k-mesh, the gap is about 0.9 eV.", "The spins come out lying in the plane at right angles to c. Along c they cost 0.245 meV per magnetic atom more, so K = −0.69 MJ/m³. In our tests on insulators semilocal functionals have missed by as much as this K, so which direction is easiest is in some doubt. The order has less symmetry than the crystal, and these directions are for one of its domains.", "In meV per magnetic atom, the energy along [1 −0.55 0] less that along c is made of −0.195 from spin–orbit coupling in second variation and −0.050 from the dipolar fields between the atoms (without a sample's shape). Half the change in each element's spin–orbit energy is Sr −0.002, Mn −0.196, O +0.003. That splits what two elements cause together equally between them, and would add up to the first part if second order were exact.", "Orbital moments are means over a site's atoms, projected on orthogonalised (Löwdin) atomic orbitals, in second variation, and positive where parallel to the atom's spin.", "The dipolar part is summed over the spin density of the run without spin–orbit coupling. It leaves out each atom's field on itself, taking an atom to be all the points that lie nearest to it. With touching spheres as the atoms, it would be −0.062 meV per magnetic atom, in place of −0.050.", "In its projected form, r²SCAN sees the spin density only along the direction that is being tested, so a tilt of the spins away from that direction has no exchange field. Symmetry lets the spins cant when they lie along some of these directions. The projected form leaves out the energy of that canting, which can exceed the whole anisotropy, and reverse its sign. Second variation in the multicollinear form, which includes canting but can also give an ion a false anisotropy, above all one of spin ½, would make the whole energy along [1 −0.55 0] less that along c −0.231 meV per magnetic atom, in place of −0.245.", "The finest k-mesh has 288 points, with a smearing of 0.05 eV. The directions are compared by their free energies at that smearing. The PAW data and the cutoff, of 594 eV, are the defaults of the DFT code."]}, "run_times": {"this_property": ["r²SCAN single point, 2 runs (46 atoms, spin-polarised): 58 s (18 k-points) and 70 s (36 k-points) on 8 vCPUs (Intel Xeon).", "NumPy and SciPy, dipolar sum over the spin density: 59 s on 8 vCPUs (Intel Xeon).", "r²SCAN single point with force-theorem magnetic anisotropy, continued from the converged state, 3 runs (46 atoms, 36 k-points, spin-polarised): from 2.4 min to 19 min (288-point k-mesh for the non-self-consistent bands) on 8 vCPUs (Intel Xeon), summing to 32 min.", "Together these used 4.7 vCPU-hours."]}}